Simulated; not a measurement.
{"formula": "SmCu2Sn2", "space_group": "P4/nmm", "property": "plasma frequency and Fermi velocity", "method": {"name": "r²SCAN", "program": "Our DFT code and BoltzTraP2 26.3.1", "known_error": "In our tests on 28 metals, its plasma frequencies missed the measured ones by 13% in the median and were mostly too high, most of all in the magnets Fe and FeSn, at 1.7 and 2.6 times the measured."}, "notes": ["BoltzTraP2 interpolated the bands from 654 irreducible k-points. The sums over the Fermi surface are at 300 K, without spin–orbit coupling. The plasma frequency is Drude's, unscreened. All electrons are taken to have one mean free path λ, which isn't calculated. Correlations that make electrons heavier are left out.", "The remaining notes are on the crystal's structure and ground state.", "Sm is calculated as trivalent, with its 4f electrons held in the core, so their moment and levels are left out. Its PAW file is pslibrary's, regenerated with an added f projector that was set by agreement with VASP.", "r²SCAN puts grey tin, the reference for Sn, about 0.1 eV per atom too far below white tin, the metal (against the real difference in Mehl et al., arXiv:2010.07168). So a metal's formation energy can be about 0.1 eV too high for each Sn atom, as our fit to measured intermetallics also finds, with a wide scatter. That changes its energy above the hull only where elemental Sn is a competing phase.", "The ground state's values with spin–orbit coupling are our DFT code's without it, plus the changes that VASP finds in r²SCAN, since our DFT code can't add it with our PAW files that hold 4f electrons in the core."], "caution": "The crystal's structure or ground state is in some doubt; see the notes after the results.", "values": {"plasma_frequency_eV": 4.48, "rms_fermi_velocity_1e5_m_per_s": 6.96, "resistivity_times_mean_free_path_1e-16_ohm_m2": 18.0, "lowest_plasma_frequency_eV": 3.76, "highest_plasma_frequency_eV": 4.81, "resistivity_times_mean_free_path_along_best_axis_1e-16_ohm_m2": 16.0, "resistivity_times_mean_free_path_along_worst_axis_1e-16_ohm_m2": 23.8}, "structure": {"origin_choice": 2, "cell": {"a": 4.412, "c": 10.563}, "sites": [["Sm", "2c", 0.25, 0.25, 0.2371], ["Cu", "2a", 0.75, 0.25, 0], ["Cu", "2c", 0.25, 0.25, 0.6364], ["Sn", "2b", 0.75, 0.25, 0.5], ["Sn", "2c", 0.25, 0.25, 0.8728]], "relaxed_in": "r²SCAN", "starting_structure": "a calculated one from the Materials Project"}, "ground_state": {"method": "r²SCAN", "program": "our DFT code", "energy_above_hull_meV_per_atom": 4, "magnetic_order_without_4f_moments": "none"}, "notes_on_the_results": {"notes": ["The plasma frequency is 4.81 eV in the ab plane and 3.76 along c, with a root mean square of 4.48. On their own k-mesh, these sums have 0.33 states per eV and atom at the Fermi level.", "The resistivity times λ is 16.0 × 10⁻¹⁶ Ω m² in the ab plane and 23.8 along c, with a harmonic mean of 18.0.", "The remaining notes are on the crystal's structure and ground state.", "Learned potentials relaxed some other structures of this formula and put them higher, and DFT didn't calculate them, so one may still be lower."]}, "run_times": {"this_property": ["Our DFT code, r²SCAN single point with band energies (10 atoms, 256 k-points, bands at 50 k-points): 21 s on 4 vCPUs (AMD EPYC).", "Our DFT code, r²SCAN single point with band energies, 6 runs (10 atoms, 256 k-points): from 9 s (bands at 105 k-points) to 25 s (bands at 654 k-points) on 16 vCPUs (AMD EPYC), summing to 95 s.", "BoltzTraP2, band interpolation and Boltzmann transport, 4 runs (10 atoms, 4 bands): from 6 s (50 irreducible k-points) to 12 s (654 irreducible k-points) on 4 vCPUs (AMD EPYC), summing to 33 s.", "Together these used 29 vCPU-minutes."]}}